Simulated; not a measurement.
{"formula": "La3Pt3Ga", "space_group": "C2/m", "property": "relaxed structure and formation energy", "method": {"name": "r²SCAN", "program": "our DFT code", "known_error": "On alloys and other crystals with few anions or none in our tests, it missed measured formation enthalpies by 0.05 eV per atom and volumes by 1.5% on average. Its competing phases and elements may have used any of our builds. Put on one zero, their energies agreed within 0.13 meV per atom in nine of ten, but about one magnetic run in fifty ended in another state."}, "notes": ["A learned potential took the relaxation's first steps, and DFT finished it. No distortion of lower symmetry was looked for, except any that an order of spins or orbitals brings, so the crystal may be unstable against one.", "The values with spin–orbit coupling rest on a further run, with no atom moved. All the others leave it out. In our tests on six compounds, our DFT code and VASP differed by 0.01 eV per atom on average in the coupling's effect on the formation energy.", "The hull is built from a list of measured and predicted phases of these elements, in the same method. Most of those were relaxed by a learned potential and then loosely by DFT, which in a few left the potential's cell as it was.", "In our tests the cohesive energies of 22 transition metals missed by 0.4 eV per atom on average, and a compound carries its elements' errors in proportion.", "The states at the Fermi level are averaged over about 0.1 eV.", "A label such as La1 counts that element's sites, in the structure's order.", "The formation energy is relative to double hcp La, fcc Pt and α-Ga.", "Our list of phases has no other structure of this formula, so none was compared."], "structure": {"cell": {"a": 11.609, "b": 4.146, "c": 15.014, "beta": 110.95}, "sites": [["La", "4i", 0.0238, 0, 0.3826], ["La", "4i", 0.1021, 0, 0.9237], ["La", "4i", 0.2336, 0, 0.2268], ["Pt", "4i", 0.3645, 0, 0.4528], ["Pt", "4i", 0.3714, 0, 0.9247], ["Pt", "4i", 0.4757, 0, 0.7655], ["Ga", "4i", 0.263, 0, 0.5949]], "relaxed_in": "r²SCAN", "before_relaxation": {"source": "a calculated one from the Alexandria database", "space_group": "C2/m", "cell": {"a": 11.593, "b": 4.175, "c": 15.034, "beta": 110.67}, "sites": [["La", "4i", 0.0238, 0, 0.3829], ["La", "4i", 0.1026, 0, 0.9236], ["La", "4i", 0.2351, 0, 0.228], ["Pt", "4i", 0.3664, 0, 0.4524], ["Pt", "4i", 0.3708, 0, 0.9244], ["Pt", "4i", 0.4757, 0, 0.7656], ["Ga", "4i", 0.2638, 0, 0.5955]]}}, "values": {"formation_energy_eV_per_atom": -1.159, "energy_above_hull_meV_per_atom": 50, "cohesive_energy_eV_per_atom": 5.68, "band_gap_eV": 0.0, "states_at_fermi_level_per_eV_per_atom": 0.68, "unenhanced_sommerfeld_coefficient_mJ_per_K2_per_mol_of_atoms": 1.6, "density_g_per_cm3": 10.55, "volume_Å3_per_atom": 24.1, "magnetic_order": "none", "formation_energy_with_spin_orbit_eV_per_atom": -1.133, "band_gap_with_spin_orbit_eV": 0.0, "states_at_fermi_level_with_spin_orbit_per_eV_per_atom": 0.65, "dimensions_of_bonding": 3, "is_polar": false, "nearest_neighbours_Å": {"Pt–Ga": 2.5, "La–Pt": 3.0}, "neighbours": {"La1": "6 Pt (2 at 3.04, 2 at 3.13 and 2 at 3.20 Å), 4 Ga (2 at 3.15, 1 at 3.40 and 1 at 3.46 Å) and 4 La (1 at 3.76 and 3 at 3.93 Å) [1 more Pt at 3.71 Å]", "La2": "7 Pt at 3.01 to 3.39 Å and 6 La at 3.74 to 4.01 Å", "La3": "6 Pt at 3.00 to 3.33 Å, 2 Ga at 3.37 Å and 6 La (1 at 3.74, 3 at 3.93 and 2 at 4.01 Å)", "Pt1": "3 Ga (2 at 2.50 and 1 at 2.78 Å), 1 Pt at 2.95 Å and 5 La (2 at 3.13, 1 at 3.18 and 2 at 3.20 Å)", "Pt2": "7 La at 3.00 to 3.39 Å and 2 Pt at 3.03 and 3.04 Å", "Pt3": "1 Ga at 2.85 Å, 7 La at 3.04 to 3.33 Å and 1 Pt at 3.04 Å", "Ga": "4 Pt (2 at 2.50, 1 at 2.78 and 1 at 2.85 Å), 6 La at 3.15 to 3.46 Å and 2 Ga at 3.45 Å"}, "lowest_mixture_of_other_formulas": [{"formula": "LaPt", "space_group": "Cmcm", "share_of_atoms": 0.571, "formation_energy_eV_per_atom": -1.273, "structure_is_from": "the Materials Project"}, {"formula": "LaPtGa", "space_group": "Pnma", "share_of_atoms": 0.429, "formation_energy_eV_per_atom": -1.123, "structure_is_from": "the Materials Project"}], "energy_above_that_mixture_meV_per_atom": 50}, "notes_on_the_results": {"notes": ["No lower state came from starting with parallel or opposed spins."]}, "run_times": {"relaxation_and_ground_state": ["The learned potential PET-MAD, first guess at the structure, which DFT may not use (14 atoms): 13 s on 4 vCPUs (AMD EPYC).", "Our DFT code, r²SCAN single point, 3 runs (14 atoms): from 33 s (108 k-points, light settings) to 46 s (36 k-points, spin-polarised) on 4 vCPUs (Intel Xeon), summing to 2.0 min.", "Our DFT code, r²SCAN single point, 10 runs: from 10 s (14 atoms, 108 k-points, spin-polarised, light settings) to 31 s (28 atoms, 60 k-points, spin-polarised, light settings) on 16 vCPUs, summing to 3.1 min.", "Our DFT code, r²SCAN relaxation (14 atoms, 120 k-points, 7 steps): 36 s on 16 vCPUs (Intel Xeon).", "Our DFT code, r²SCAN single point with band energies (14 atoms, 144 k-points, bands at 232 k-points): 23 s on 16 vCPUs (AMD EPYC).", "Our DFT code, r²SCAN single point with density of states (14 atoms, 100 k-points, 800-point k-mesh for the density of states): 39 s on 16 vCPUs (Intel Xeon).", "Our DFT code, r²SCAN+SOC single point with density of states (14 atoms, 100 k-points, 800-point k-mesh for the density of states): 91 s on 16 vCPUs (AMD EPYC).", "Together these used 1.8 vCPU-hours."]}}